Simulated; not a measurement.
{"reaction": "TiF4(PMe3) → TiF4 + PMe3", "what": "Loss of PMe3 from tetrafluoro(trimethylphosphine)titanium as a neutral molecule, in the gas", "ligands": {"PMe3": "trimethylphosphine"}, "about": "Each species is calculated as one uncharged molecule in vacuum, in its lowest form found, whatever its form in a real solid, liquid or vapour. Molecules are chosen to fill series, and some have never been made.", "series": ["Loss of PMe3 from MF4(PMe3) as a neutral molecule, in the gas", "Loss of L from TiF4L as a neutral molecule, in the gas", "Loss of PMe3 from Ti(PMe3)Z4 as a neutral molecule, in the gas"], "method": {"program": "The DFT code, in Gaussian basis sets, with all electrons and scalar relativity (X2C).", "structures": "Shapes, conformers and spins were searched with the learned potential OrbMol-v2. The lowest few of each spin were then relaxed in PBE0-D3(BJ), which also gave the harmonic vibrations. That used x2c-TZVPPall on C and H, and the energies' basis on other atoms.", "energies": "Single points on those structures, each with a search for lower electronic states, in x2c-TZVPPall (quadruple zeta from K on) with added diffuse functions, and with no counterpoise correction. Open shells are unrestricted, and so is a singlet where that lowers it. Each species has the spin that is lowest in ωB97M-V, which is the main method. ωB97M(2) is a double hybrid.", "CCSD(T)": "On restricted Hartree–Fock orbitals, in x2c-TZVPPall, plus MP2's change on going to x2c-QZVPPall with added diffuse functions. Hf to Hg instead have cc-pwCVTZ-PP and cc-pwCVQZ-PP, with core potentials. The valence is correlated, with any shells just under it, and the rest is frozen. It isn't extrapolated to a complete basis.", "thermal_terms": "An ideal gas at 1 bar, of rigid rotors with PBE0-D3(BJ)'s unscaled harmonic vibrations. The entropy of modes under about 100 cm⁻¹ is damped by Grimme's formula. Only one conformer counts, so entropies and free energies of floppy molecules are rough. All the methods share these terms, and the spin–orbit shift.", "charges_and_bond_orders": "Intrinsic charges and spin populations come from the DFT code's own form of intrinsic atomic orbitals, and bond orders are Wiberg–Mayer indices in similar orbitals.", "spin_orbit_coupling": "Only degenerate radicals' first-order lowering is counted, from their PBE0 orbitals, or for a free atom from the DFT code's built-in PBE atom."}, "check_against_measurements": "This reaction counts as unchecked, as the check had too few cases like it. On 25 measured binding enthalpies of neutral ligands (mostly CO on transition metals, and amines and ethers on group 13), ωB97M-V is off by a mean of 13 kJ/mol (12%), and misses the marks that were set beforehand.", "check_of_the_search": "Of 139 random reactions that were searched again, with 2.5 times the effort and other random starts, 0 of 263 species and 2 of 32 saddles came out over 4 kJ/mol lower. The largest fall in a barrier was 41 kJ/mol (13%). The reaction enthalpies moved by a mean of 0.1 kJ/mol (0.04%). That leaves out 1 whose repeat hadn't ended.", "products_less_reactants": {"enthalpy_at_298_K_kJ_per_mol": {"ωB97M-V": 59.4, "PBE0-D3(BJ)": 67.2, "r²SCAN-D4": 65.5, "ωB97M(2)": 62.2, "CCSD(T)": 65.6}, "agreement": "The 5 values agree on its sign. They span 8 kJ/mol, or 13% of ωB97M-V's.", "its_parts_kJ_per_mol": {"ωB97M-V electronic energy": 65.3, "spin–orbit shift": 0.0, "PBE0-D3(BJ) zero-point energy": -3.9, "heating to 298 K": -2.0}, "PBE0-D3(BJ)_entropy_at_298_K_J_per_mol_K": 143, "ωB97M-V_Gibbs_energy_at_1_bar_kJ_per_mol": {"298 K": 17, "500 K": -16, "700 K": -47}, "D3(BJ)_dispersion's_part_of_PBE0's_value_kJ_per_mol": 15.0}, "the_broken_bond_in_PBE0-D3(BJ)": {"ligand": "PMe3", "distances_Å": {"Ti–P": 2.698}, "bond_order": 0.37, "relaxed_force_constant_N_per_m": 60, "ligand's_intrinsic_charge_e": 0.25, "ligand's_Bader_charge_e": 0.18, "electronic_energy_to_part_the_unrelaxed_fragments_kJ_per_mol": 116, "their_relaxation_afterwards_kJ_per_mol": {"the rest": -35, "the ligand": -8}}, "ceilings_on_the_rate": {"method": "A rough ceiling, as no path was searched: the equilibrium constant, times the rate at which the two products would rejoin if every collision of hard spheres 5 Å across did so, and at most kT/h. A barrier to rejoining, a change of spin or the need to line up makes the real rate lower, perhaps by powers of ten. It's the forward rate alone, in the high-pressure limit, so a small molecule at a reactor's pressure can be far slower, and a surface far faster. The rates aren't checked against measurements, and an error of 10 kJ/mol changes one 8-fold at 300 °C. The methods share their entropies, whose error can be tenfold too, and isn't in the spread.", "200 °C": {"log10_of_the_rate_per_s": {"ωB97M-V": 11.0, "PBE0-D3(BJ)": 10.1, "r²SCAN-D4": 10.3, "ωB97M(2)": 10.7, "CCSD(T)": 10.3}, "spread_across_methods_in_powers_of_ten": 0.9, "in_ωB97M-V": {"set_by": "the products' parting", "ΔH_kJ_per_mol": 56, "log10_of_the_prefactor_of_exp(−ΔH/RT)_per_s": 17.2}}, "300 °C": {"log10_of_the_rate_per_s": {"ωB97M-V": 12.2, "PBE0-D3(BJ)": 11.5, "r²SCAN-D4": 11.6, "ωB97M(2)": 11.9, "CCSD(T)": 11.6}, "spread_across_methods_in_powers_of_ten": 0.7, "in_ωB97M-V": {"set_by": "the products' parting", "ΔH_kJ_per_mol": 55, "log10_of_the_prefactor_of_exp(−ΔH/RT)_per_s": 17.2}}, "400 °C": {"log10_of_the_rate_per_s": {"ωB97M-V": 13.0, "PBE0-D3(BJ)": 12.4, "r²SCAN-D4": 12.5, "ωB97M(2)": 12.8, "CCSD(T)": 12.5}, "spread_across_methods_in_powers_of_ten": 0.6, "in_ωB97M-V": {"set_by": "the products' parting", "ΔH_kJ_per_mol": 53, "log10_of_the_prefactor_of_exp(−ΔH/RT)_per_s": 17.1}}}, "species": [{"species": "TiF4(PMe3)", "name": "tetrafluoro(trimethylphosphine)titanium", "formula": "C3H9F4PTi", "spin": "singlet", "starts_relaxed": {"by the learned potential": 40, "by DFT, until clearly higher": 3}, "in_PBE0-D3(BJ)": {"bonds_to_the_centre": [{"ligand": "F", "count": 4, "distances_Å": {"Ti–F": 1.77}, "bond_order": 0.83, "relaxed_force_constant_N_per_m": 366, "ligand's_intrinsic_charge_e": -0.49}, {"ligand": "PMe3", "count": 1, "distances_Å": {"Ti–P": 2.698}, "bond_order": 0.37, "relaxed_force_constant_N_per_m": 60, "ligand's_intrinsic_charge_e": 0.25}], "angles_degrees": {"F–Ti–F": [99, 118], "F–Ti–P": [81, 180]}, "centre's_charge_e": {"intrinsic": 1.69, "Bader": 2.45}, "dipole_moment_D": 6.19, "highest_filled_level_eV": -7.66, "orbital_gap_eV": 5.55, "zero_point_energy_kJ_per_mol": 324.3, "entropy_at_298_K_J_per_mol_K": 478, "strongest_harmonic_infrared_bands_[cm⁻¹,km/mol]": [[272, 58], [715, 443], [745, 240], [759, 202], [964, 63]], "atoms_Å": "Ti 0.000 0.000 0.000; F 1.013 1.304 -0.637; F -0.167 0.579 1.662; F 0.776 -1.554 0.338; F -1.711 -0.011 -0.454; C 1.976 -1.182 -3.059; P 0.261 -0.882 -2.537; C -0.391 0.251 -3.800; C -0.584 -2.455 -2.880; H 2.029 -1.535 -4.091; H 2.544 -0.256 -2.964; H 2.425 -1.926 -2.399; H -1.451 0.423 -3.611; H 0.128 1.207 -3.723; H -0.264 -0.150 -4.807; H -1.648 -2.340 -2.674; H -0.189 -3.224 -2.214; H -0.448 -2.769 -3.916"}}, {"species": "TiF4", "name": "titanium tetrafluoride", "formula": "F4Ti", "spin": "singlet", "starts_relaxed": {"by the learned potential": 16, "by DFT, until clearly higher": 3}, "in_PBE0-D3(BJ)": {"bonds_to_the_centre": [{"ligand": "F", "count": 4, "distances_Å": {"Ti–F": 1.741}, "bond_order": 0.9, "relaxed_force_constant_N_per_m": 475, "ligand's_intrinsic_charge_e": -0.45}], "angles_degrees": {"F–Ti–F": [109]}, "centre's_charge_e": {"intrinsic": 1.79, "Bader": 2.48}, "dipole_moment_D": 0.0, "highest_filled_level_eV": -12.5, "orbital_gap_eV": 9.49, "zero_point_energy_kJ_per_mol": 25.0, "entropy_at_298_K_J_per_mol_K": 307, "strongest_harmonic_infrared_bands_[cm⁻¹,km/mol]": [[219, 54], [805, 778]], "atoms_Å": "Ti 0.000 0.000 0.000; F 1.258 -0.965 -0.717; F 0.548 1.645 0.156; F -0.392 -0.633 1.573; F -1.415 -0.046 -1.013"}}, {"species": "PMe3", "name": "trimethylphosphine", "formula": "C3H9P", "smiles": "CP(C)C", "spin": "singlet"}], "run_times": ["search over shapes, conformers and spins, with the learned potential OrbMol-v2, 3 runs (5 to 18 atoms): 14 to 151 s each on 4 vCPUs (AMD EPYC).", "PBE0-D3(BJ) relaxations and vibrations, in the DFT code (18 atoms): 287 s on 8 vCPUs (Intel Xeon).", "single points in four functionals, with PBE0's charges and bond orders, in the DFT code (18 atoms): 138 s on 8 vCPUs (AMD EPYC).", "PBE0-D3(BJ) relaxations and vibrations, in the DFT code, 2 runs (5 to 13 atoms): 23 to 115 s each on 4 vCPUs (AMD EPYC).", "single points in four functionals, with PBE0's charges and bond orders, in the DFT code, 2 runs (5 to 13 atoms): 32 to 56 s each on 4 vCPUs (AMD EPYC).", "CCSD(T) in a triple-zeta basis, and MP2 in a quadruple-zeta one, in the DFT code, 2 runs (13 to 18 atoms): 18 to 851 s each on 16 vCPUs (AMD EPYC).", "CCSD(T) in a triple-zeta basis, and MP2 in a quadruple-zeta one, in the DFT code (5 atoms): 19 s on 8 vCPUs (AMD EPYC).", "PBE0-D3(BJ) single points of the two unrelaxed fragments, in the DFT code (5 atoms): 10 s on 4 vCPUs (AMD EPYC)."]}